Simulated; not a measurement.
{"property": "migration barrier, by several methods", "host": "ZnS", "host_structure": "zinc-blende", "defect": "interstitial Mn", "charge": 2, "unpaired_electrons": 5, "definition": "The highest point of the lowest path that was found on which the guest can travel without end in at least one direction, counted from the defect's lowest form (a form is a relaxed local minimum), at a fixed charge and spin. As for diffusion in equilibrium, the path needn't pass through that form, though a guest that starts there has to get out of it first. The guest may take a host atom's site while that atom stays beside it (within 3.3 Å for the lowest form, unless the path has a lower one, and about 4.7 Å on the way, or 0.3 Å more in the larger cell). It leaves out the energy to form the defect, and any trapping at others. That path is r²SCAN's, for travel in all three dimensions. A rough first look in r²SCAN tried the charges +3, +2, +1 and 0, and set aside +3, for which it had no lowest form that held its carriers. This one was taken as the lowest of the rest over part of the gap. It needn't be the stable one at a given Fermi level.", "in_every_method": "The structures are r²SCAN's, in fixed supercells on the host's r²SCAN lattice, and the other methods' values are at those. A method shares the doubts of those that it builds on. There is no zero-point, thermal or spin–orbit term, and the two functionals have no added dispersion term. The number of unpaired electrons is held. A charged cell has a uniform background, and no correction, which would nearly cancel in a barrier.", "check_against_measurements": "Only the two functionals were set against measurements of anything like this defect. The search can miss a lower form or path, which no later method would mend, and a measured barrier can include trapping or be along a harder direction.", "methods": [{"method": "r²SCAN", "program": "dft", "how": "Plane-wave PAW DFT, on the host's r²SCAN lattice, with the supercell fixed and all atoms free. Forms were relaxed from many starts and joined by climbing-image elastic bands, in r²SCAN at 420 eV, in 64 sites with 2×2×2 k-points. The search then went on from its low forms and hops in 216 sites with one mean-value k-point. In all it took 76 relaxations and 41 bands in r²SCAN. r²SCAN's barrier is from single points on the deciding structures, at 520 eV with 2×2×2 k-points. Those runs were made earlier, and aren't among the times below.", "known_error": "It missed 10 loosely measured barriers of interstitials, most in nitrides, by 0.43 eV on average (at worst 1.15 too low).", "barrier_eV": 0.82}, {"method": "HSE06", "program": "dft", "how": "r²SCAN's value, plus the change from r²SCAN to HSE06 in self-consistent single points, in 64 sites at 520 eV with 2×2×2 k-points.", "known_error": "With its own structures it did about as well as r²SCAN on those.", "barrier_eV": 0.86}, {"method": "RPA+ on r²SCAN's orbitals", "program": "dft", "how": "r²SCAN's value, plus the change from r²SCAN to exact exchange with random-phase correlation and a local short-range correction, evaluated once on r²SCAN's orbitals. That is for the whole cell of 64 sites at 500 eV, without the cores' correlation, at the one k-point (½, ½, 0).", "known_error": "It wasn't checked on this sort of defect, and was no nearer than r²SCAN to other guests' measured barriers. Another k-point moved its change by up to 0.24 eV in a test with a small gap, and by 0.03 or less in four others.", "barrier_eV": 0.86, "each_run_with_its_scf": ["28.6 minutes on 32 vCPUs, with 23 GiB", "25.1 minutes on 32 vCPUs, with 23 GiB"]}, {"method": "RPA+ on HSE06's orbitals", "program": "dft", "how": "HSE06's value, plus the change from HSE06 to exact exchange with random-phase correlation and a local short-range correction, evaluated once on HSE06's orbitals. That is for the whole cell of 64 sites at 500 eV, without the cores' correlation, at the one k-point (½, ½, 0).", "known_error": "It wasn't checked on this sort of defect, and was no nearer than r²SCAN to other guests' measured barriers. Other k-points moved its change by up to 0.05 eV in five hops in Si and Ge.", "barrier_eV": 0.87, "each_run_with_its_scf": ["35.9 minutes on 32 vCPUs, with 33 GiB", "28.1 minutes on 32 vCPUs, with 33 GiB"]}, {"method": "CCSD(T) embedded in RPA+", "program": "dft", "how": "The value in RPA+ on HSE06's orbitals, plus the change when coupled cluster with singles, doubles and perturbative triples replaces it for 45 electrons on and around 1 Mn and 4 S, in the same cell and at the same k-point. It keeps about 8 to 11 virtual natural orbitals for each occupied one, with an MP2 correction for more. The rest of the crystal stays in RPA+.", "known_error": "It wasn't checked on this sort of defect, and was no nearer than r²SCAN to other guests' measured barriers. A larger region or more virtual orbitals moved it by up to 0.03 eV in five simple closed-shell hops.", "barrier_eV": 0.9, "each_run_with_its_scf_and_rpa": ["63.3 minutes on 32 vCPUs, with 42 GiB", "70.3 minutes on 32 vCPUs, with 42 GiB"]}], "warnings_in_those_runs": {"correlation_precision": "With these settings, the correlated method runs partly below double precision."}, "structures": {"about": "r²SCAN's places in the smaller cell, in Å, of the atoms near the change, at the minimum and then at the saddle, where like atoms are paired by nearness. The saddle needn't lie beside the minimum, so the arrows needn't show a single hop, and an atom's periodic image may be nearer to the guest than the place that is shown. A star marks CCSD(T)'s region.", "unit_cell_ang": [[5.389, 0.0, 0.0], [0.0, 5.389, 0.0], [0.0, 0.0, 5.389]], "supercell_ang": [[0.0, -10.778, 0.0], [-10.778, 0.0, 0.0], [0.0, 0.0, -10.778]], "atoms": ["Mn* 0.00 0.00 0.00 → 0.69 -0.68 -0.69", "S* 1.36 -1.36 1.36 → 1.37 -1.37 1.40", "S* 1.36 1.36 -1.36 → 1.37 1.41 -1.38", "S* -1.36 -1.36 -1.36 → -1.40 -1.37 -1.38", "S* -1.36 1.37 1.36 → -1.32 1.33 1.32", "Zn 2.87 0.00 0.00 → 3.03 0.10 0.09", "Zn 0.00 -2.87 0.00 → -0.10 -3.03 0.09", "Zn 0.00 0.00 -2.87 → -0.09 0.10 -3.03", "Zn 0.00 2.87 0.00 → -0.02 2.76 0.02", "Zn 0.00 0.01 2.87 → -0.02 0.03 2.75", "Zn -2.87 0.01 0.00 → -2.75 0.03 0.02"]}, "run_times": ["r²SCAN single point, in the DFT code, 2 runs (65 atoms): 48 to 49 s each on 16 vCPUs (AMD EPYC).", "HSE06 single point, in the DFT code, 2 runs (65 atoms): 214 to 247 s each on 16 vCPUs (AMD EPYC).", "RPA+ single point on r²SCAN's orbitals, in the DFT code, 2 runs (65 atoms): 1,510 to 1,718 s each on 32 vCPUs (AMD EPYC).", "RPA+ single point on HSE06's orbitals, in the DFT code, 2 runs (65 atoms): 1,689 to 2,154 s each on 32 vCPUs (AMD EPYC).", "CCSD(T) within RPA+ single point on HSE06's orbitals, in the DFT code, 2 runs (65 atoms): 3,798 to 4,218 s each on 32 vCPUs (AMD EPYC)."]}